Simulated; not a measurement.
{"formula": "V6O7F5", "space_group": "P1", "property": "relaxed structure and formation energy", "method": {"name": "r²SCAN+U (U = 1 eV on V)", "program": "dft", "known_error": "On oxides and halides with a U in our tests, it missed measured formation enthalpies by 0.03 eV per atom and volumes by 1% on average. Its competing phases and elements may have used any of our builds. Put on one zero, their energies agreed within 0.13 meV per atom in nine of ten, but about one magnetic run in fifty ended in another state."}, "notes": ["A learned potential took the relaxation's first steps, and DFT finished it. No distortion of lower symmetry was looked for, except any that an order of spins or orbitals brings, so the crystal may be unstable against one.", "The hull is built from a list of measured and predicted phases of these elements, in the same method. Most of those were relaxed by a learned potential and then loosely by DFT, which in a few left the potential's cell as it was.", "The energies of the metals with a U, and of O₂, F₂ and Cl₂, each have a shift that is fitted to measured formation enthalpies.", "In our tests on fluorides of Cr and Co, the method favoured the metal's higher valence by about 0.2 eV per metal atom, which bears on the energy above the hull.", "A label such as V1 counts that element's sites, in the structure's order.", "The formation energy is relative to V's fitted energy, O₂'s fitted energy and F₂'s fitted energy.", "In our tests on oxides, the gap in r²SCAN with a U missed measured ones by 0.5 eV on average, and was about as often too wide as too narrow.", "r²SCAN+U can choose the wrong magnetic order, or give one to a crystal that really has none."], "caution": "Some of these results are doubtful; see the notes after them.", "values": {"formation_energy_eV_per_atom": -2.76, "energy_above_hull_meV_per_atom": 28, "band_gap_eV": 0.29, "gap_is_direct": false, "least_direct_gap_eV": 0.47, "density_g_per_cm3": 4.41, "volume_Å3_per_atom": 10.71, "magnetic_order": "ferromagnetic", "kind_of_order_is_decided_in_this_method": true, "net_moment_μB_per_formula_unit": 11.0, "dimensions_of_bonding": 3, "is_polar": true, "nearest_neighbours_Å": {"V–O": 1.82, "V–F": 1.99}, "neighbours": {"V1 and V2": "3 O at 1.87 to 1.97 Å and 3 F at 1.99 to 2.09 Å [VO₃F₃ octahedron, angles 80 to 100°]", "V3 and V4": "4 O at 1.85 to 2.04 Å and 2 F at 2.05 to 2.12 Å [VO₄F₂ octahedron, uneven bonds, angles 77 to 105°]", "V5": "3 O (1 at 1.86, 1 at 1.98 and 1 at 2.01 Å) and 3 F (2 at 2.01 and 1 at 2.08 Å) [VO₃F₃ octahedron, angles 77 to 103°]", "V6": "4 O (1 at 1.82, 1 at 1.86 and 2 at 1.95 Å) and 2 F at 2.11 and 2.17 Å [VO₄F₂ octahedron, uneven bonds, angles 76 to 102°]", "O1 and O6": "3 V at 1.85 to 1.97 Å", "O2, O3 and O5": "3 V at 1.82 to 2.04 Å", "O4": "3 V (1 at 1.94, 1 at 1.95 and 1 at 2.01 Å)", "O7": "3 V (1 at 1.86, 1 at 1.87 and 1 at 1.95 Å)", "F1 and F5": "3 V at 2.01 to 2.12 Å", "F2": "3 V (1 at 2.05, 1 at 2.09 and 1 at 2.17 Å)", "F3 and F4": "3 V at 1.99 to 2.11 Å"}, "shortest_distances_of_other_pairs_Å": {"V–V": 2.78}, "lowest_mixture_of_other_formulas": [{"formula": "VOF", "space_group": "Pmn2_1", "share_of_atoms": 0.667, "formation_energy_eV_per_atom": -2.847, "structure_is_from": "our own calculations"}, {"formula": "V2O3F", "space_group": "Imma", "share_of_atoms": 0.333, "formation_energy_eV_per_atom": -2.67, "structure_is_from": "the Materials Project"}], "energy_above_that_mixture_meV_per_atom": 28}, "structure": {"cell": {"a": 4.632, "b": 5.515, "c": 7.575, "alpha": 85.55, "beta": 89.88, "gamma": 88.77}, "sites": [["V", "1a", 0, 0, 0], ["V", "1a", 0.0036, 0.6543, 0.3345], ["V", "1a", 0.0254, 0.3421, 0.645], ["V", "1a", 0.4716, 0.8226, 0.6722], ["V", "1a", 0.5308, 0.1824, 0.333], ["V", "1a", 0.5613, 0.5252, 0.9808], ["O", "1a", 0.2189, 0.6383, 0.5535], ["O", "1a", 0.3091, 0.8006, 0.9059], ["O", "1a", 0.318, 0.1321, 0.5601], ["O", "1a", 0.7085, 0.2164, 0.0901], ["O", "1a", 0.7266, 0.5341, 0.7624], ["O", "1a", 0.814, 0.7112, 0.1022], ["O", "1a", 0.8144, 0.3735, 0.4218], ["F", "1a", 0.2117, 0.9686, 0.2365], ["F", "1a", 0.2162, 0.3046, 0.8904], ["F", "1a", 0.3157, 0.4724, 0.2155], ["F", "1a", 0.7131, 0.8709, 0.4405], ["F", "1a", 0.8142, 0.0331, 0.759]], "relaxed_in": "r²SCAN+U (U = 1 eV on V)", "before_relaxation": {"source": "a calculated one from the Materials Project", "space_group": "P1", "cell": {"a": 4.727, "b": 5.605, "c": 7.753, "alpha": 85.6, "beta": 89.91, "gamma": 88.56}, "sites": [["V", "1a", 0, 0, 0], ["V", "1a", 0.0032, 0.6568, 0.334], ["V", "1a", 0.0229, 0.3421, 0.6473], ["V", "1a", 0.4722, 0.824, 0.6684], ["V", "1a", 0.5286, 0.1846, 0.3345], ["V", "1a", 0.5593, 0.527, 0.9837], ["O", "1a", 0.2127, 0.6378, 0.5531], ["O", "1a", 0.3124, 0.7939, 0.9113], ["O", "1a", 0.3189, 0.134, 0.5591], ["O", "1a", 0.7031, 0.2198, 0.0888], ["O", "1a", 0.7221, 0.5346, 0.7657], ["O", "1a", 0.815, 0.7123, 0.1014], ["O", "1a", 0.8163, 0.3738, 0.4226], ["F", "1a", 0.2092, 0.97, 0.2363], ["F", "1a", 0.2131, 0.3025, 0.8921], ["F", "1a", 0.3185, 0.4758, 0.2175], ["F", "1a", 0.7089, 0.8704, 0.4383], ["F", "1a", 0.8129, 0.034, 0.7601]]}}, "notes_on_the_results": {"notes": ["Through their 3 O and 3 F, V1, V2 and V5 each share edges with 2 V, and corners with 8 V (V–O/F–V 123 to 140°). Through their 4 O and 2 F, V3, V4 and V6 each share edges with 2 V, and corners with 8 V (V–O/F–V 125 to 140°).", "Another structure of this formula, one from the Materials Project in space group Pm, lies 2 meV per atom below the crystal, which counts as a tie, and has nearly the same volume.", "Occupations of the d shells' natural orbitals, out of 1 for each spin, with U = 1 eV on V: V1, majority 0.99, 0.94, 0.28, 0.25, 0.18 and minority 0.22, 0.15, 0.10, 0.07, 0.05; V2, majority 0.96, 0.93, 0.30, 0.25, 0.17 and minority 0.22, 0.16, 0.09, 0.08, 0.07; V3, majority 0.93, 0.91, 0.27, 0.25, 0.23 and minority 0.22, 0.18, 0.11, 0.08, 0.06; V4, majority 0.93, 0.82, 0.28, 0.27, 0.24 and minority 0.22, 0.20, 0.11, 0.09, 0.08. Other sites are left out.", "The electrons with a U may settle in several states, and this is the lowest that a search found in this cell.", "The band gap is indirect, from the zone-boundary point k = (0, 0.5, 0) to Γ. Both edges of the gap belong to the majority spin. The least direct gap within one spin lies at Γ. Here k is in the reciprocal axes of the conventional cell."]}, "run_times": {"relaxation_and_ground_state": ["The learned potential PET-OMat, first guess at the structure, which DFT may not use (18 atoms): 7 s on 4 vCPUs (AMD EPYC).", "r²SCAN+U single point, 57 runs (spin-polarised): from 9 s (18 atoms, 72 k-points, light settings) to 2.0 min (36 atoms, 96 k-points) on 16 vCPUs, summing to 29 min.", "r²SCAN+U single point, 3 runs (18 atoms, light settings): from 24 s (24 k-points, spin-polarised) to 42 s (72 k-points) on 4 vCPUs (Intel Xeon), summing to 99 s.", "r²SCAN+U search for the lowest filling of the orbitals, 2 runs (18 atoms, spin-polarised, light settings): 26 s (18 k-points) and 8.4 min (12 k-points) on 4 vCPUs.", "r²SCAN+U relaxation, 9 runs (spin-polarised): from 43 s (18 atoms, 96 k-points, 10 steps) to 7.0 min (36 atoms, 48 k-points, 17 steps) on 16 vCPUs, summing to 26 min.", "r²SCAN+U single point with band energies, 3 runs (18 atoms, 192 k-points, spin-polarised): from 18 s (bands at 15 k-points) to 42 s (bands at 334 k-points) on 16 vCPUs (AMD EPYC), summing to 80 s.", "Together these used 16 vCPU-hours."]}}